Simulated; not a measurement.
{"formula": "BaCaVF6", "space_group": "P-31c", "property": "electronic permittivity and Born charges", "method": {"name": "HSE06 perturbation theory, with the ions held, on the structure from r²SCAN+U (U = 1 eV on V), in its magnetic order", "program": "dft", "known_error": "In our tests of HSE06 on 15 magnetic insulators, beside four in which it gave no value or didn't finish, the electronic permittivity was typically 6% from the measured one, and no crystal's mean error was much over 10%, except in two compounds of Eu, whose values were 20 and 51% too high."}, "notes": ["The indices and the reflectance, at normal incidence, hold well below the gap and above the vibrations, and the polarisability is by Clausius and Mossotti's relation. A single permittivity is a mean over directions, and the single index and the reflectance follow from the mean electronic permittivity. The principal indices are listed lowest first, and the birefringence is their spread.", "Tensors have x along a and y in the plane of a and b, and a Born tensor is that of the atom at its site's listed position, with a row for each direction of the field.", "The structure's stability wasn't tested in HSE06.", "The remaining notes are on the crystal's structure and ground state.", "In our tests on five chlorides and bromides, the gap in r²SCAN with a U was up to 1.5 eV too narrow. We have tested no fluoride, whose gap may be several eV too narrow.", "r²SCAN+U can choose the wrong magnetic order, or give one to a crystal that really has none."], "caution": "The crystal's structure or ground state is in some doubt; see the notes after the results.", "structure": {"cell": {"a": 5.714, "c": 11.057}, "sites": [["Ba", "2b", 0, 0, 0], ["Ca", "2c", "1/3", "2/3", 0.25], ["V", "2d", "2/3", "1/3", 0.25], ["F", "12i", 0.0205, 0.3722, 0.6445]], "relaxed_in": "r²SCAN+U (U = 1 eV on V)", "starting_structure": "a calculated one from the Alexandria database"}, "values": {"electronic_permittivity": 2.07, "refractive_index": 1.44, "principal_refractive_indices": [1.428, 1.445, 1.445], "birefringence": 0.017, "reflectance_below_the_gap": 0.032, "electronic_polarisability_Å3_per_formula_unit": 9.82, "electronic_permittivity_tensor": [[2.09, 0, 0], [0, 2.09, 0], [0, 0, 2.04]], "born_charges_e": [{"site": "Ba", "mean": 2.6, "tensor": [[2.5, -0.03, 0], [0.03, 2.5, 0], [0, 0, 2.82]]}, {"site": "Ca", "mean": 2.31, "tensor": [[2.49, 0, 0], [0, 2.49, 0], [0, 0, 1.95]]}, {"site": "V", "mean": 1.94, "tensor": [[2.0, 0, 0], [0, 2.0, 0], [0, 0, 1.8]]}, {"site": "F", "mean": -1.14, "tensor": [[-1.12, -0.11, 0.1], [-0.08, -1.21, -0.43], [0.12, -0.41, -1.09]]}]}, "ground_state": {"method": "r²SCAN+U", "program": "dft", "energy_above_hull_meV_per_atom": 70, "magnetic_order": "ferromagnetic", "kind_of_order_is_decided_in_this_method": false}, "notes_on_the_results": {"notes": ["The remaining notes are on the crystal's structure and ground state.", "The magnetic order is undecided, since the lowest states are too close to rank with confidence.", "The gap depends on the order: in r²SCAN+U and on the same k-points, another state, with opposed spins and no net moment, has a gap that is 0.10 eV wider."]}, "run_times": {"this_property": ["HSE06 single point (18 atoms, 18 k-points, spin-polarised): 17 s on 16 vCPUs (AMD EPYC).", "HSE06 DFPT permittivity and Born charges with their ground state (18 atoms, 18 k-points, further k-points of its own for the field's response, spin-polarised): 4.2 min on 32 vCPUs (Intel Xeon).", "Together these used 2.3 vCPU-hours."]}}